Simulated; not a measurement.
{"material": "AuBe5", "space_group": "F-43m (216)", "method": "Plane-wave PAW DFT in our DFT code, on a perfect, fully ordered crystal, which may really be disordered, or stable only at another pressure or temperature. The main method, r²SCAN, relaxed it at 0 K within its space group, and searched its primitive cell for a lower electronic or magnetic state. Its Fermi surface is in r²SCAN, PBEsol, LAK (the meta-GGA of Lebeda, Aschebrock and Kümmel), HSE06 and r²SCAN with spin–orbit coupling, all from that structure and any moments, with no further search. Spin–orbit coupling is left out unless it's named. The interpolated bands were cut into sheets at a row of energies, for a thermal mean at 295 K, and Chambers's formula was summed over the electrons' semiclassical orbits on them, without magnetic breakdown. Except in any section on phonons, the scattering isn't calculated. Every state is assumed to have either the same mean free path λ or the same relaxation time, whose size then cancels from the weak-field Hall coefficient.", "definitions": "The Hall tensor R is that of E = (R B) × J, and is negative for electrons. Its mean is a third of its trace. The Hall density is 1/|eR|, from that mean, and counts the carriers only for a single round pocket. ρλ is the resistivity times an equal path, and its mean is that of the mean conductivity. The Hall mobility is the size of the mean R over the mean resistivity, so in an anisotropic metal it mixes directions. It's left out where the anisotropy is extreme, or puts it above the mobility for every choice of axes. The ballistic conductance is per area of the named plane. x lies along a, y in the plane of a and b, and z at right angles to both.", "tests": "Our tests, as shares of a Hall tensor's largest component (or of 0.5e-10 m³/C, if that is more), for assumed scattering: in the main method, finer meshes and sheets moved about 4,000 metals' tensors at 0 K by a median 0.3%, about one in 100 by over 10%, and the worst by 56%. Our own sum over the triangles stands in for the orbits where the usual sheets failed, where ρλ differs over tenfold between directions, or where the tensors at 0 and 295 K lie very far apart. In PBEsol, VASP with BoltzTraP2 repeated 131 cells of up to 8 atoms within a median 2.5% for equal paths and 5% for equal times, though a tenth were over about 20% off, and the worst 73%. The finer settings moved the mean transverse magnetoresistance at 100 T nm by a median 0.3% of itself and up to 20%, where it's over 0.001%. HSE06's k-mesh is twice as coarse as the others', and neither it nor the phonons' meshes were tested.", "lab_check": "Our Hall coefficients missed their lab check, which was fixed beforehand for equal paths. In 15 nonmagnetic compounds at room temperature, two of them silicides and none an aluminide, the main method's differed from the measured ones by a median 59%, with one sign wrong, and 5 of 14 elements' signs were wrong too. For equal times the compounds' differed by 57%, with no sign wrong. With the phonons' own scattering they differed by 39%, with no sign wrong, in the 14 that gave a value. Most of the measurements are of films or were read off figures, and three doubtful ones were left out. Other studies of three of our worst misses, which we looked for only afterwards, differ from those used by up to tenfold and lie nearer to ours, so these figures may overstate our errors up to twofold.", "series": ["The Au–Be system: Hall coefficients"], "with_the_phonons'_scattering": "Its phonons weren't calculated, so its stability is unchecked too.", "Hall_coefficient_at_295_K_for_assumed_scattering_1e-10_m3_C": {"r²SCAN": {"equal_mean_free_paths": -1.32, "equal_relaxation_times": -1.15}, "PBEsol": {"equal_mean_free_paths": -1.32, "equal_relaxation_times": -1.12}, "LAK": {"equal_mean_free_paths": -1.43, "equal_relaxation_times": -1.2}, "HSE06": {"equal_mean_free_paths": -1.43, "equal_relaxation_times": -1.19}, "r²SCAN with spin–orbit coupling": {"equal_mean_free_paths": -1.31, "equal_relaxation_times": -1.08}}, "its_mean_for_equal_paths": {"sign": "All 5 methods with a value have it negative, though they share that assumption.", "range_across_methods_1e-10_m3_C": 0.12, "as_percent_of_their_mean_size": 8.8}, "from_that_mean": {"r²SCAN": {"sign": "as of electrons", "Hall_density_1e22_per_cm3": 4.73, "Hall_density_per_atom": 0.447, "Hall_mobility_for_each_nm_of_path_cm2_V_s": 0.994}, "PBEsol": {"sign": "as of electrons", "Hall_density_1e22_per_cm3": 4.72, "Hall_density_per_atom": 0.446, "Hall_mobility_for_each_nm_of_path_cm2_V_s": 0.993}, "LAK": {"sign": "as of electrons", "Hall_density_1e22_per_cm3": 4.37, "Hall_density_per_atom": 0.413, "Hall_mobility_for_each_nm_of_path_cm2_V_s": 1.07}, "HSE06": {"sign": "as of electrons", "Hall_density_1e22_per_cm3": 4.35, "Hall_density_per_atom": 0.411, "Hall_mobility_for_each_nm_of_path_cm2_V_s": 1.07}, "r²SCAN with spin–orbit coupling": {"sign": "as of electrons", "Hall_density_1e22_per_cm3": 4.78, "Hall_density_per_atom": 0.452, "Hall_mobility_for_each_nm_of_path_cm2_V_s": 0.97}}, "by_band_in_r²SCAN_for_equal_paths": {"about": "The bands near the Fermi level, upwards in energy, but for those with next to no part. Two that a screw axis sticks together on a face of the zone count as one.", "bands": [{"percent_of_the_conductivity": 100.0, "part_of_the_mean_Hall_coefficient_1e-10_m3_C": -1.32}]}, "magnetoresistance": {"about": "The rise of the resistivity in a field, in % and to no finer than 0.001, for equal paths. It depends only on the field times the path. A mean is over fields and currents along x, y and z. These values have no lab check.", "transverse_mean": {"r²SCAN": {"100 T nm": 0.3, "1000 T nm": 17.0}, "PBEsol": {"100 T nm": 0.29, "1000 T nm": 17.0}, "LAK": {"100 T nm": 0.3, "1000 T nm": 17.0}, "HSE06": {"100 T nm": 0.3, "1000 T nm": 17.0}, "r²SCAN with spin–orbit coupling": {"100 T nm": 0.27, "1000 T nm": 17.0}}, "longitudinal_mean": {"r²SCAN": {"100 T nm": 0.28, "1000 T nm": 9.4}, "PBEsol": {"100 T nm": 0.27, "1000 T nm": 9.3}, "LAK": {"100 T nm": 0.27, "1000 T nm": 8.6}, "HSE06": {"100 T nm": 0.27, "1000 T nm": 8.6}, "r²SCAN with spin–orbit coupling": {"100 T nm": 0.2, "1000 T nm": 8.0}}}, "Fermi_surface": {"r²SCAN": {"rho_lambda_1e-16_ohm_m2": 13.3, "mean_speed_1e5_m_s": 9.26, "ballistic_conductance_1e15_S_m2": {"(001)": 0.573, "(110)": 0.561, "(111)": 0.558}}, "PBEsol": {"rho_lambda_1e-16_ohm_m2": 13.3, "mean_speed_1e5_m_s": 8.62, "ballistic_conductance_1e15_S_m2": {"(001)": 0.572, "(110)": 0.559, "(111)": 0.556}}, "LAK": {"rho_lambda_1e-16_ohm_m2": 13.4, "mean_speed_1e5_m_s": 9.48, "ballistic_conductance_1e15_S_m2": {"(001)": 0.572, "(110)": 0.557, "(111)": 0.555}}, "HSE06": {"rho_lambda_1e-16_ohm_m2": 13.4, "mean_speed_1e5_m_s": 10.2, "ballistic_conductance_1e15_S_m2": {"(001)": 0.571, "(110)": 0.557, "(111)": 0.555}}, "r²SCAN with spin–orbit coupling": {"rho_lambda_1e-16_ohm_m2": 13.5, "mean_speed_1e5_m_s": 9.2, "ballistic_conductance_1e15_S_m2": {"(001)": 0.565, "(110)": 0.553, "(111)": 0.55}}}, "at_0_K": {"Hall_coefficient_1e-10_m3_C": {"r²SCAN": {"equal_mean_free_paths": -1.28, "equal_relaxation_times": -1.16}}, "largest_change_of_a_component_with_finer_meshes_and_sheets_in_r²SCAN": {"equal_mean_free_paths": {"1e-10_m3_C": 0.001, "percent_of_the_largest_component": 0.1}, "equal_relaxation_times": {"1e-10_m3_C": 0.001, "percent_of_the_largest_component": 0.1}}}, "copper_calculated_likewise": {"Hall_coefficient_at_295_K_1e-10_m3_C": {"with_the_phonons'_scattering": {"r²SCAN": -0.399, "PBEsol": -0.389, "RPBE": -0.477}, "equal_mean_free_paths": {"r²SCAN": -0.357, "PBEsol": -0.358, "LAK": -0.35, "HSE06": -0.375}, "equal_relaxation_times": {"r²SCAN": -0.452, "PBEsol": -0.453, "LAK": -0.444, "HSE06": -0.472}}, "transverse_magnetoresistance_at_100_T_nm_percent": {"r²SCAN": 0.027, "PBEsol": 0.027, "LAK": 0.027, "HSE06": 0.028}}, "structure_in_r²SCAN": {"conventional_cell": {"lengths_A": [6.0987, 6.0987, 6.0987], "angles_deg": [90.0, 90.0, 90.0]}, "primitive_vectors_A": [[0.0, 3.0494, 3.0494], [3.0494, 0.0, 3.0494], [3.0494, 3.0494, 0.0]], "fractional_sites": [["Au", 0.0, 0.0, 0.0], ["Be", 0.25, 0.25, 0.25], ["Be", 0.6247, 0.6247, 0.6247], ["Be", 0.6247, 0.6247, 0.1258], ["Be", 0.6247, 0.1258, 0.6247], ["Be", 0.1258, 0.6247, 0.6247]]}, "run_times": ["r²SCAN relaxation of the crystal, with a search for lower electronic states, in our DFT code (6 atoms): 22 s on 32 vCPUs (Intel Xeon).", "r²SCAN Fermi sheets at 295 K, with their orbits in a magnetic field, in our DFT code (6 atoms): 36 s on 16 vCPUs (AMD EPYC 9755).", "r²SCAN Fermi sheets at 0 K, with their orbits in a magnetic field, in our DFT code, 2 runs (6 atoms): 8 to 16 s each on 16 vCPUs (AMD EPYC 9755).", "PBEsol Fermi sheets at 295 K, with their orbits in a magnetic field, in our DFT code (6 atoms): 45 s on 16 vCPUs (Intel Xeon).", "LAK Fermi sheets at 295 K, with their orbits in a magnetic field, in our DFT code (6 atoms): 44 s on 16 vCPUs (Intel Xeon).", "HSE06 Fermi sheets at 295 K, with their orbits in a magnetic field, in our DFT code (6 atoms): 26 s on 16 vCPUs (Intel Xeon).", "r²SCAN with spin–orbit coupling Fermi sheets at 295 K, with their orbits in a magnetic field, in our DFT code (6 atoms): 99 s on 16 vCPUs (AMD EPYC 9755)."]}